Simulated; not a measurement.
{"formula": "BaYS2F", "space_group": "P4/mmm", "property": "lattice thermal conductivity", "of": {"temperature_K": 300}, "method": {"name": "harmonic phonons by finite displacements in r²SCAN+rVV10", "program": "Our DFT code for the forces and phonopy 4.13 for the interpolation, with our own scripts for the force constants and sums", "known_error": "In our tests of r²SCAN, 11 of 136 crystals with a measured structure had an imaginary mode, and in 7 crystals whose lowest mode was at 20i to 73i cm⁻¹, VASP's lay within 9 cm⁻¹ of it."}, "notes": ["The remaining notes are on the crystal's structure and ground state.", "The gap in r²SCAN+rVV10 is typically 20 to 30% too narrow, by our tests."], "caution": "Some of these results are doubtful; see the notes after them.", "values": {"conductivity_W_per_m_K": null}, "structure": {"cell": {"a": 5.328, "c": 4.324}, "sites": [["Ba", "1a", 0, 0, 0], ["Y", "1d", 0.5, 0.5, 0.5], ["S", "2e", 0, 0.5, 0.5], ["F", "1c", 0.5, 0.5, 0]], "relaxed_in": "r²SCAN+rVV10", "starting_structure": "a calculated one from the Alexandria database"}, "ground_state": {"method": "r²SCAN+rVV10", "program": "our DFT code", "energy_above_hull_meV_per_atom": 48, "magnetic_order": "none"}, "notes_on_the_results": {"notes": ["No conductivity was calculated, since the Boltzmann equation needs every phonon to be real.", "There are imaginary modes at 1 of the 10 wavevectors that were calculated. The lowest calculated mode is 47i cm⁻¹ at A. It has 50% of its kinetic energy on F, 35% on S and 16% on Ba. F moves furthest. So the crystal would distort at 0 K, unless zero-point motion prevents it. Heat can make such a structure stable, which harmonic phonons can't show."]}, "run_times": {"this_property": ["Our DFT code, r²SCAN+rVV10 single point, 9 runs (5 atoms, 256 k-points): 10 to 18 s each on 4 vCPUs (AMD EPYC), summing to 2.3 min.", "Our DFT code, r²SCAN+rVV10 single point, 27 runs: from 8 s (10 atoms, 128 k-points) to 21 s (20 atoms, 64 k-points) on 16 vCPUs (AMD EPYC), summing to 6.7 min.", "Our DFT code, r²SCAN DFPT permittivity and Born charges with their ground state (5 atoms, 175 k-points, further k-points of its own for the field's response): 17 s on 4 vCPUs (AMD EPYC).", "phonopy, phonon spectrum and thermal properties from given force constants (5 atoms): 1 s on 4 vCPUs (Intel Xeon).", "phonopy, phonon density of states from given force constants (5 atoms): 1 s on 4 vCPUs (Intel Xeon).", "Together these used 2.0 vCPU-hours."]}}